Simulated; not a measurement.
{"formula": "FeIr", "space_group": "Pm-3m", "property": "plasma frequency and Fermi velocity", "method": {"name": "r²SCAN", "program": "The DFT code and BoltzTraP2 26.3.1", "known_error": "In our tests on 28 metals, its plasma frequencies missed the measured ones by 13% in the median and were mostly too high, most of all in the magnets Fe and FeSn, at 1.7 and 2.6 times the measured."}, "notes": ["BoltzTraP2 interpolated the bands from 349 irreducible k-points. The sums over the Fermi surface are at 300 K, without spin–orbit coupling. The plasma frequency is Drude's, unscreened. All electrons are taken to have one mean free path λ, which isn't calculated. Correlations that make electrons heavier are left out.", "These are the figures of the magnetic order that is given, and can change much with that order.", "The remaining notes are on the crystal's structure and ground state.", "r²SCAN can give a metal moments that are too large, or that the real one lacks, and can choose the wrong order."], "values": {"plasma_frequency_eV": 2.11, "rms_fermi_velocity_1e5_m_per_s": 3.05, "resistivity_times_mean_free_path_1e-16_ohm_m2": 39.8}, "structure": {"cell": {"a": 2.99}, "sites": [["Fe", "1a", 0, 0, 0], ["Ir", "1b", 0.5, 0.5, 0.5]], "relaxed_in": "r²SCAN", "starting_structure": "a calculated one from the Open Quantum Materials Database"}, "ground_state": {"method": "r²SCAN", "program": "dft", "energy_above_hull_meV_per_atom": 0, "magnetic_order": "antiferromagnetic"}, "notes_on_the_results": {"notes": ["On their own k-mesh, these sums have 0.25 states per eV and atom at the Fermi level.", "The remaining notes are on the crystal's structure and ground state.", "The crystal's relaxation began in space group Pmma with 4 atoms in the primitive cell, and ended within 0.03 Å of the higher symmetry of space group Pm-3m."]}, "run_times": {"this_property": ["r²SCAN single point with band energies, 3 runs (4 atoms, 16×16×16 k-mesh, spin-polarised): from 9 s (bands at 126 k-points) to 12 s (bands at 320 k-points) on 16 vCPUs (AMD EPYC), summing to 33 s.", "BoltzTraP2, band interpolation and Boltzmann transport, 2 runs (4 atoms): 7 s (10 bands, 126 irreducible k-points) and 9 s (12 bands, 349 irreducible k-points) on 4 vCPUs (Intel Xeon).", "Together these used 9.9 vCPU-minutes."]}}